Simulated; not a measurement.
{"formula": "Y3Ge6N11", "space_group": "P4bm", "property": "electronic permittivity and Born charges", "method": {"name": "HSE06 perturbation theory, with the ions held, on the structure from r²SCAN", "program": "dft", "known_error": "In our tests of HSE06 on 19 crystals without moments, the electronic permittivity was typically 2% from the measured one, and at worst 35% too low."}, "notes": ["Those differ slightly, which adds to the error of any difference between the runs, and can by itself fail a check.", "The indices and the reflectance, at normal incidence, hold well below the gap and above the vibrations, and the polarisability is by Clausius and Mossotti's relation. A single permittivity is a mean over directions, and the single index and the reflectance follow from the mean electronic permittivity. The principal indices are listed lowest first, and the birefringence is their spread.", "Tensors have x along a and y in the plane of a and b, and a Born tensor is that of the atom at its site's listed position, with a row for each direction of the field. An element's sites are numbered in the structure's order.", "The remaining notes are on the crystal's structure and ground state.", "The gap in r²SCAN is typically 20 to 30% too narrow, by our tests."], "caution": "Some of these results are doubtful; see the notes after them.", "values": {"electronic_permittivity": 5.04, "refractive_index": 2.24, "principal_refractive_indices": [2.24, 2.246, 2.246], "birefringence": 0.006, "reflectance_below_the_gap": 0.147, "electronic_polarisability_Å3_per_formula_unit": 36.8, "electronic_permittivity_tensor": [[5.05, 0, 0], [0, 5.05, 0], [0, 0, 5.02]], "born_charges_e": [{"site": "Y1", "mean": 3.68, "tensor": [[3.95, -0.14, 0], [0.14, 3.95, 0], [0, 0, 3.14]]}, {"site": "Y2", "mean": 3.73, "tensor": [[3.99, -0.39, -0.04], [-0.39, 3.99, -0.04], [-0.03, -0.03, 3.22]]}, {"site": "Ge1", "mean": 3.18, "tensor": [[3.29, 0.49, 0.28], [0.49, 3.29, 0.28], [-0.15, -0.15, 2.97]]}, {"site": "Ge2", "mean": 3.17, "tensor": [[3.18, 0.31, -0.07], [0.19, 2.75, -0.59], [0.05, 0, 3.57]]}, {"site": "N1", "mean": -2.91, "tensor": [[-3.68, -1.08, 0], [-1.08, -3.68, 0], [0, 0, -1.38]]}, {"site": "N2", "mean": -2.71, "tensor": [[-2.45, 0.53, -0.33], [0.53, -2.45, -0.33], [-0.25, -0.25, -3.25]]}, {"site": "N3", "mean": -2.79, "tensor": [[-3.32, -0.01, -0.26], [-0.03, -2.49, 0.21], [-0.22, 0.21, -2.54]]}, {"site": "N4", "mean": -2.67, "tensor": [[-2.33, -0.3, 0.21], [-0.29, -2.75, 0.32], [0.15, 0.24, -2.94]]}]}, "structure": {"cell": {"a": 10.261, "c": 5.107}, "sites": [["Y", "2a", 0, 0, 0], ["Y", "4c", 0.1824, 0.6824, 0.0075], ["Ge", "4c", 0.379, 0.879, 0.0792], ["Ge", "8d", 0.0799, 0.2071, 0.5624], ["N", "2b", 0.5, 0, 0.1345], ["N", "4c", 0.3506, 0.8506, 0.726], ["N", "8d", 0.0795, 0.8165, 0.7082], ["N", "8d", 0.0857, 0.2123, 0.2026]], "relaxed_in": "r²SCAN", "starting_structure": "a calculated one from the Materials Project"}, "ground_state": {"method": "r²SCAN", "program": "dft", "energy_above_hull_meV_per_atom": 34, "magnetic_order": "none"}, "notes_on_the_results": {"notes": ["The field's k-mesh was a little too coarse. So HSE06's response is corrected by two thirds of the change that r²SCAN shows from that mesh to a converged one, since HSE06's electronic permittivity changed by about that share in our tests. Uncorrected, the mean electronic permittivity is 4.90.", "The structure's stability wasn't tested in HSE06. In r²SCAN a vibration at Γ is imaginary, at 150i cm⁻¹."]}, "run_times": {"this_property": ["HSE06 single point (40 atoms, 4 k-points): 31 s on 16 vCPUs (AMD EPYC).", "HSE06 DFPT permittivity and Born charges with their ground state (40 atoms, 4 k-points): 12 min on 16 vCPUs (AMD EPYC).", "r²SCAN DFPT permittivity and Born charges with their ground state (40 atoms, 4 k-points): 80 s on 16 vCPUs (AMD EPYC).", "r²SCAN DFPT permittivity and Born charges with their ground state (40 atoms, 24 k-points, further k-points of its own for the field's response): 5 s on one H100 GPU.", "Together these used 3.6 vCPU-hours and 5 s of an H100."]}}